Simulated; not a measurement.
{"formula": "Rb2O2H2SeCl4", "space_group": "Cmc2_1", "property": "spin–orbit splittings at the band edges", "method": {"name": "r²SCAN with spin–orbit coupling", "program": "dft", "known_error": "In our tests on 11 semiconductors with no atom heavier than tellurium, r²SCAN's split-off energies were typically 5% under the measured ones (in Carrier and Wei, arXiv:cond-mat/0403409), while its gaps are usually too narrow, and its spin splittings have had only one test against measurement (Sakano et al., arXiv:1205.3005)."}, "notes": ["The bands, and so the gap, were made self-consistent with spin–orbit coupling, with no atom moved.", "Coordinates of k are in the reciprocal axes of the conventional cell.", "The remaining notes are on the crystal's structure and ground state.", "The gap in r²SCAN is typically 20 to 30% too narrow, by our tests."], "values": {"r²SCAN_gap_without_the_coupling_eV": 3.13, "r²SCAN_gap_with_the_coupling_eV": 3.11, "valence_top_at": "zone-boundary point k = (1, 0, 0)", "conduction_bottom_at": "zone-boundary point k = (0.5, 0.5, 0)", "valence_spin_splitting_meV": 0, "valence_spin_splitting_coefficient_α_eV_Å": "under 0.05", "conduction_spin_splitting_meV": 0, "conduction_spin_splitting_coefficient_α_eV_Å": "under 0.05"}, "structure": {"cell": {"a": 10.445, "b": 9.981, "c": 9.229}, "sites": [["Rb", "8b", 0.2141, 0.2411, 0], ["O", "4a", 0, 0.04, 0.9975], ["O", "4a", 0, 0.4546, 0.9498], ["H", "4a", 0, 0.0035, 0.4041], ["H", "4a", 0, 0.0331, 0.5663], ["Se", "4a", 0, 0.4876, 0.7785], ["Cl", "4a", 0, 0.2421, 0.7017], ["Cl", "4a", 0, 0.2654, 0.2897], ["Cl", "8b", 0.2376, 0.4955, 0.7492]], "relaxed_in": "r²SCAN", "starting_structure": "a measured one from the Crystallography Open Database"}, "ground_state": {"method": "r²SCAN", "program": "dft", "energy_above_hull_meV_per_atom": 0, "magnetic_order": "none"}, "notes_on_the_results": {"notes": ["Without the coupling, neither edge is a threefold level that lies clear of the other bands, so no split-off energy is given.", "Spins at the valence edge: the band's two branches lie within 1 meV of each other. Near the zone-boundary point k = (1, 0, 0) they have no splitting that is linear in k, or one with a coefficient under 0.05 eV Å. The fit gives about 0.037, which is too small to be resolved here.", "Spins at the conduction edge: the band's two branches lie within 1 meV of each other. Near the zone-boundary point k = (0.5, 0.5, 0) they have no splitting that is linear in k, or one with a coefficient under 0.05 eV Å. The fit gives about 0.035, which is too small to be resolved here."]}, "run_times": {"this_property": ["r²SCAN+SOC single point with band energies (22 atoms, 32 k-points, with a search for the band edges over many further k-points): 2.0 min on 16 vCPUs (AMD EPYC)."]}}